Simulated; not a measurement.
{"formula": "Y6CN2S2", "space_group": "C2/m", "property": "Bader charges", "method": {"name": "r²SCAN, with Bader's analysis of the density", "program": "our DFT code", "known_error": "In our tests on over 100 crystals, our DFT code's and VASP's mean charges of an element differed by 0.01 e in the median, and by about 0.3 e at most, in perchlorates, where our DFT code's match a calculation with all the electrons."}, "notes": ["A Bader charge is not an oxidation state: in a salt it's usually smaller, and in an alloy it also counts how the atoms share the space.", "Our own script averages the atoms' charges, and gives any maximum of the density on a bond between two like atoms of a non-metal or metalloid to those atoms.", "Electrons between the atoms, as in an electride, count as an atom's unless the density has a maximum there."], "structure": {"cell": {"a": 6.435, "b": 10.972, "c": 6.296, "beta": 109.3}, "sites": [["Y", "4i", 0.2051, 0, 0.7426], ["Y", "8j", 0.2369, 0.1649, 0.2697], ["C", "2a", 0, 0, 0], ["N", "4h", 0, 0.1671, 0.5], ["S", "4g", 0, 0.337, 0]], "relaxed_in": "r²SCAN", "starting_structure": "a calculated one from the Alexandria database"}, "values": {"mean_charges_e": {"Y": 1.67, "C": -2.3, "N": -2.03, "S": -1.61}, "mean_basin_volumes_Å3": {"Y": 16.3, "C": 21.0, "N": 17.8, "S": 25.2}, "electrons_outside_the_atoms_per_formula_unit": 0.43}, "ground_state": {"method": "r²SCAN", "program": "our DFT code", "energy_above_hull_meV_per_atom": 88, "magnetic_order": "none"}, "notes_on_the_results": {"notes": ["The density has maxima away from the nuclei, whose 0.43 electrons per formula unit belong to no atom.", "The basins leave out 2% of the cell, where the density is under 0.001 electrons per bohr³ or belongs to no atom."]}, "run_times": {"this_property": ["Our DFT code, r²SCAN single point with Bader charges (11 atoms, 8×8×8 k-mesh): 15 s on 16 vCPUs (AMD EPYC)."]}}